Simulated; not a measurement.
{"formula": "MgZrNi2Sb2", "space_group": "I-42d", "property": "Pockels effect", "method": {"name": "r²SCAN perturbation theory for χ⁽²⁾, the Raman tensors, the Born charges and the vibrations at Γ, in a clamped cell at 0 K and at low optical frequency", "program": "The DFT code, with our own scripts for combining those by Veithen, Gonze and Ghosez's formula", "known_error": "The error of these figures isn't known, since our tests against measurement counted no such run."}, "notes": ["The values leave out spin–orbit coupling."], "caution": "Some of these results are doubtful; see the notes after them.", "structure": {"cell": {"a": 6.079, "c": 12.156}, "sites": [["Mg", "4a", 0, 0, 0], ["Zr", "4b", 0, 0, 0.5], ["Ni", "8d", 0.261, 0.25, 0.125], ["Sb", "8c", 0, 0, 0.2457]], "relaxed_in": "r²SCAN", "starting_structure": "a calculated one from the Open Quantum Materials Database"}, "values": {"largest_r_pm_per_V": null, "largest_n3r_pm_per_V": null, "largest_n3r_over_the_permittivity_along_the_field_pm_per_V": null}, "ground_state": {"method": "r²SCAN", "program": "dft", "energy_above_hull_meV_per_atom": 0, "magnetic_order": "none"}, "notes_on_the_results": {"notes": ["This run failed a check, so its figures are only in these notes, as calculated, and aren't given as values. In r²SCAN the least direct gap is only 0.35 eV, under our limit of 0.7 eV, below which a response of third order depends strongly on the gap, and may not be converged.", "The electrons' response keeps r²SCAN's own gap, which is about 0.3 eV on its k-mesh, though a mesh can miss the band edges. The cell is clamped, as above its acoustic resonances, so the part that a piezoelectric strain adds is left out.", "r in pm/V, with its electrons' and its ions' parts in brackets, and x, y and z along a, b and c: r₆₃ = +1.31 (+1.86, −0.55), r₄₁ = +1.22 (+1.92, −0.70), and symmetry gives the rest.", "The largest coefficient for any polarisation of the light and direction of the field is 1.44 pm/V, for light polarised at θ = 57° from z and φ = 45° from x, and a field at θ = 50° from z and φ = 45° from x. The clamped permittivity along that field is 23.5.", "Of that coefficient, taken as positive, the electrons give +2.18 pm/V and the ions −0.74. The ions' largest parts come from the vibrations at 230 cm⁻¹ (−0.24 pm/V, with its kinetic energy 45% on Zr, 35% on Ni and 12% on Mg), 201 cm⁻¹ (−0.17 pm/V, with 48% on Sb and 41% on Ni) and 219 cm⁻¹ (−0.16 pm/V, with 57% on Ni and 37% on Zr).", "The electrons' refractive index n at low frequency is 4.338 for light polarised across c and 4.273 along it. A field E changes the refractive index n by −n³rE/2.", "The product n³r reaches 116 pm/V, for about the same light and field as r.", "The ratio of n³r to the clamped permittivity along the field reaches 4.94 pm/V, for about the same light and field as r.", "The remaining notes are on the crystal's structure and ground state.", "Without spin–orbit coupling, a narrow gap in r²SCAN of a compound of Sb, Te, Hg or Tl can be too wide as well as too narrow."]}, "run_times": {"this_property": ["r²SCAN DFPT Raman tensors and χ⁽²⁾ with their ground state (12 atoms, 4×4×4 k-mesh, 7×7×7 k-mesh for the density and further k-points of its own for the field's response): 10 min on 16 vCPUs (AMD EPYC).", "r²SCAN DFPT Γ-point phonons, permittivity and Born charges with their ground state (12 atoms, 200 k-points, further k-points of its own for the field's response): 99 s on 16 vCPUs (AMD EPYC).", "Together these used 3.2 vCPU-hours."]}}